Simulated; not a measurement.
{"formula": "Pd5Zn", "space_group": "Cmmm", "property": "orbital make-up of the electronic states", "method": {"name": "r²SCAN, with Löwdin's projections of the states", "program": "our DFT code", "known_error": "In our tests on 61 crystals, our DFT code and VASP agreed within 0.05 eV on a centre and 1 point on a share nine times in ten, but another choice of orbitals often changes a share by 10 to 60% of itself, and typically moves a centre by 0.1 eV, or by 0.3 for an early metal's d and 0.7 for a metal's p."}, "notes": ["Our DFT code projects the states on free atoms' orbitals, made orthogonal by Löwdin's method, and our own script averages over energy, so counts and shares are approximate."], "caution": "Some of these results are doubtful; see the notes after them.", "structure": {"cell": {"a": 3.833, "b": 11.672, "c": 3.923}, "sites": [["Pd", "2a", 0, 0, 0], ["Pd", "4i", 0, 0.3353, 0], ["Pd", "4j", 0, 0.1634, 0.5], ["Zn", "2c", 0.5, 0, 0.5]], "relaxed_in": "r²SCAN", "starting_structure": "a calculated one from the Open Quantum Materials Database"}, "values": {"filled_shells": null, "shares_at_the_fermi_level_percent": null}, "ground_state": {"method": "r²SCAN", "program": "our DFT code", "energy_above_hull_meV_per_atom": 4, "magnetic_order": "ferromagnetic", "kind_of_order_is_decided_in_this_method": false}, "notes_on_the_results": {"notes": ["A run for this analysis departs from the ground state's: a moment differs by 0.17 μB. So one of the two isn't converged, or they are in different states. For that reason its figures, which follow, don't count as the crystal's values. Filled states per atom, of the shells that this analysis covers, with their centre, and in brackets their mean energies around the 10% and the 90% mark: Pd 4d, 9.4 electrons at −2.56 eV (−4.57 to −0.64); Zn 3d, 10.0 electrons at −6.93 eV (−7.03 to −6.30). Energies are from the Fermi level, and states are counted down to −12 eV, or −17 for Zn 3d. A shell may have gaps between its marks, and a little weight in a distant band can pull either one far out.", "A run for this analysis departs from the ground state's: a moment differs by 0.17 μB. So one of the two isn't converged, or they are in different states. For that reason its figures, which follow, don't count as the crystal's values. States at the Fermi level, per eV and per atom of each element: Pd 4d 1.093 and Zn 3d 0.006. So the states there are 91% Pd 4d and 8% in other orbitals. All the states, of both spins, per eV and atom: 0.996 at the Fermi level. Below it they average 1.191 over 0.3 eV and 1.583 over 1.5 eV, and above it 0.718 and 0.369. Within 1.5 eV of the Fermi level, and averaged over about 0.1 eV, that density is highest (2.16) at −1.00 eV. It is lowest (0.23) at +0.60 eV.", "The remaining notes are on the crystal's structure and ground state.", "Learned potentials relaxed some other structures of this formula and put them higher, and DFT didn't calculate them, so one may still be lower.", "The magnetic order is undecided, since the lowest states are too close to rank with confidence. DFT often gives a metal weak moments that the real one lacks, so this one's may not be real."]}, "run_times": {"this_property": ["Our DFT code, r²SCAN single point with density of states, 3 runs (6 atoms, 5,508-point k-mesh for the density of states, spin-polarised): from 73 s (900 k-points) to 1.8 min (3,150 k-points) on 16 vCPUs (AMD EPYC), summing to 4.3 min."]}}